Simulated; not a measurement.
{"formula": "Y3Ga2Al7", "space_group": "Cmmm", "property": "optical response and colour of a metal", "method": {"name": "r²SCAN", "program": "dft", "known_error": "In our tests on 21 metals, its reflectance near 633 nm missed the measured one by 4 percentage points in the median, but by 19 to 28 in copper, TiN and AuAl₂, and in an earlier test by 38 in VN."}, "notes": ["The spectrum is that of independent particles, without local fields or spin–orbit coupling. The free electrons' damping isn't calculated, but taken as 0.1 eV. The transitions between bands are smeared by 0.1 eV, and their lifetimes, which would smooth peaks and dips, are left out.", "A reflectance is a flat surface's at normal incidence, and the colour is that of its mirror reflection in daylight. They and ε are means over polarisations. The film is free-standing and has that mean ε, and the sunlight is AM1.5G. The sphere is far smaller than the wavelength, and a value for a range is a mean over photon energy. The dip is the lowest clear local minimum from 390 to 750 nm, and its place is only rough.", "The lowest plasmon is taken as the first energy at which ε₁ rises through zero with an ε₂ under 2, or under 5 if that zero is sharp. The strongest peak of energy loss can lie far higher. Over 8 eV ε₁ often grazes zero, so the plasmon can be many eV wide, and another zero could have counted. Its energy hasn't been tested against measurement."], "values": {"unscreened_plasma_energy_of_free_electrons_eV": 3.73, "least_unscreened_plasma_energy_over_polarisations_eV": 2.98, "polarisation_of_plasmon_and_onset": "along c", "lowest_plasmon_eV": 14.5, "interband_onset_eV": null, "reflectance_percent": {"450 nm": 59, "550 nm": 57, "633 nm": 58, "650 nm": 59}, "permittivity_at_633_nm": {"ε1": -1.1, "ε2": 25}, "dip_in_reflectance": {"wavelength_nm": 580, "reflectance_percent": 56}, "interband_ε2": {"0.5 eV": 70, "0.75 eV": 54, "1 eV": 39, "1.25 eV": 39, "1.5 eV": 33, "2 eV": 24, "3 eV": 20, "5 eV": 6.6}, "plasmonic_quality_−ε1/ε2_at_633_nm": 0.05, "colour_CIELAB": {"L*": 80, "a*": 1, "b*": -2, "C*": 2}, "sunlight_absorbed_by_an_opaque_piece_percent": 38, "daylight_through_a_10_nm_film_percent": 18, "width_of_hyperbolic_range_eV": 0.0, "absorption_of_a_small_sphere_in_water_um2_per_um3": {"400 to 700 nm": 11, "700 to 1350 nm": 4.1}, "mean_interband_ε2_from_800_to_2500_nm": 45}, "structure": {"cell": {"a": 4.229, "b": 27.386, "c": 4.101}, "sites": [["Y", "2a", 0, 0, 0], ["Y", "4j", 0, 0.3189, 0.5], ["Ga", "4i", 0, 0.1377, 0], ["Al", "2c", 0.5, 0, 0.5], ["Al", "4i", 0, 0.2276, 0], ["Al", "4i", 0, 0.4184, 0], ["Al", "4j", 0, 0.081, 0.5]], "relaxed_in": "r²SCAN", "starting_structure": "a calculated one from the Alexandria database"}, "ground_state": {"method": "r²SCAN", "program": "dft", "energy_above_hull_meV_per_atom": 69, "magnetic_order": "none"}, "notes_on_the_results": {"notes": ["The free electrons' plasma energy is 3.73 eV (3.9 along a, 3.0 along b and 4.2 along c). The plasmon is given for light polarised along c, where the crystal conducts best. That polarisation's ε₁ first rises through zero at 0.97 eV, but with an ε₂ of 29 that is too damped to count as a plasmon. The lowest zero that is sharp, or has little loss, is the plasmon at 14.50 eV.", "For light polarised along c, the ε₂ of the transitions between bands is already over 1 at 0.3 eV, the lowest energy that is looked at, so no onset is given. A clear window, in which it stays under 1 just above the plasmon, is looked for only where the plasmon lies under 5 eV.", "At 633 nm, by axis, ε is 1.1 + 23i along a, −3.3 + 25i along b and −1.2 + 25i along c. Depending on the polarisation, it reflects 55% along a, 60% along b and 58% along c, a contrast of 5 points.", "The absorption of a small sphere of it in water has no strong, clear peak between 0.5 and 5 eV, but rises to 63 μm² per μm³ by 5 eV. The sphere's plasmon needs ε₁ near −3.5 and a small ε₂.", "From 0.91 eV to 1.75 eV, ε₁ is negative for one polarisation and positive for another, and that is the widest of several such stretches. But to count as hyperbolic it has to be larger in size than ε₂ in both, and no such range is 0.05 eV wide. Within that stretch it comes nearest at 1.52 eV, where ε is −1.5 + 30i along a, −8.7 + 39i along b and 5.9 + 30i along c."]}, "run_times": {"this_property": ["r²SCAN single point with independent-particle optics (12 atoms, 240 k-points, 125 bands, k·p interpolation between the k-points): 2.2 min on 4 vCPUs (AMD EPYC)."]}}